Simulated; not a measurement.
{"layers_of": "NO", "formula": "NO", "series": "Only the coverage changes.", "face": "Ti₅Si₃(0001)", "about": "Part of a network of reactions for the thermal atomic layer deposition of Ti5Si3 on itself. The slab was cut from the crystal at rev-vdW-DF2's lattice (a = 7.444, c = 5.105 Å), and is 7.7 Å thick, with its lowest 53% of atoms held and Si and Ti outermost. In rev-vdW-DF2 it had the lowest surface energy of 13 endings of 3 low-index faces that aren't polar, each in its smallest cell, at chemical potentials midway between those of the film's equilibria with its two neighbouring solids. It's a magnet in rev-vdW-DF2, with up to 0.3 μB on an atom, and the learned potentials that proposed its structures take no spin. In rev-vdW-DF2's tests of this slab with Cl, CO and an adatom, a finer k-mesh than the energies' moved an energy of adsorption by up to 0.005 eV (0.2%), and more held layers by 0.08 eV (3.8%), where the percentages are of those energies' mean size. The moments lie in the slab's held underside, and the calculated crystal has none. They vary by a few μB a cell with the method and the k-mesh, at little cost in energy. r²SCAN+rVV10 would make the clean slab a stronger magnet, and 10 meV an atom lower than without spin, but that state isn't used.", "method": "Plane-wave PAW DFT in our DFT code. rev-vdW-DF2 made the structures and vibrations, from starts that learned potentials proposed, and r²SCAN+rVV10, optB88-vdW and RPBE are single points on those structures. optB88-vdW is close kin to rev-vdW-DF2, so their agreement shows little. RPBE has no dispersion, so it binds large fragments too weakly, to the slab and to each other. A star marks what is adsorbed. Energies are electronic, with no zero-point energy unless they say so. PET-MAD ran with D3 dispersion. The slab is Ti54Si36, with its lowest 48 atoms held, in a cell of 1.44 nm² by 22.5 Å, with a dipole correction. Its k-mesh is 2×2 shifted for structures and 3×3 shifted for energies, which are extrapolated from a Gaussian smearing of 0.2 eV. Each energy had a search for lower electronic states. rev-vdW-DF2's also tested for a magnet, and the other methods have spin only where it found one. Each layer is the lowest that was found with every copy whole and touching the slab, and with no atom of the slab over about 1.8 Å from its site. It has to repeat with the cell, so an order that doesn't fit is missed. Copies may not come within bonding distance, of about 1.25 single bonds, except by metal, Si or B atoms, or as bare P. Nothing here tests a layer against breaking up, or against a compound of the film.", "known_errors": ["Against 9 binding energies of H, O and small molecules on Ru, Rh and Ir, derived from measurements, the mean absolute error was 0.33 eV (29% of the mean size) in rev-vdW-DF2, 0.49 (43%) in r²SCAN+rVV10, 0.33 (29%) in optB88-vdW and 0.29 (25%) in RPBE. In rev-vdW-DF2, all of them were too strong. RPBE's error is mostly that of NH₃ and two alkanes, which it binds too weakly or not at all. In rev-vdW-DF2, 7 differences between them of over 0.2 eV (0.61 on average) were 25% off, and 100% had the right sign. So rev-vdW-DF2 missed our pass mark (0.2 eV and 25%, with differences under 50% off and 85% right in sign). Trends between faces are barely tested. No measured case had a halogen, a precursor or a large ligand, or was on Mo or a compound.", "Against the 7 densest layers seen in vacuum on Ru and Rh, the mean absolute error was 0.10 of a layer (17% of the mean size) in rev-vdW-DF2, 0.14 (23%) in r²SCAN+rVV10, 0.10 (17%) in optB88-vdW and 0.08 (14%) in RPBE. Ours end where one more molecule binds by under 30 kT, partly at assumed temperatures, and Cl's and Br's were 56% and 31% too dense in rev-vdW-DF2, though slow sticking may limit the measured ones. Against 2 measured falls of binding with coverage on Ru, the mean absolute error was 0.18 eV (41% of the mean size) in rev-vdW-DF2, 0.15 (34%) in r²SCAN+rVV10, 0.18 (40%) in optB88-vdW and 0.07 (16%) in RPBE. So rev-vdW-DF2 met our pass mark (20% in the layers, and 0.2 eV and 50% in the falls). No measured case was of a large ligand, or on Mo or a compound.", "For 42 random fragments and faces, a search twice as long from another seed differed by 0.010 eV a copy on average over 216 counts (4% of their mean change with coverage), and 0.24 at worst, where no atom of the slab had moved by over 0.8 Å. Where one had, it was 0.037 eV a copy on average over 69 counts (11% of their mean change with coverage), and 0.23 at worst.", "In 54 random cases with no spin in the narrower cells, VASP's r²SCAN+rVV10 gave the changes in a copy's mean energy with coverage within 0.011 eV of this program's on average (2.4% of their mean size), and 0.05 eV at worst."], "search": "At each count the learned potential PET-MAD began 64 to 112 relaxations, of ordered and random arrangements and of changes to the lowest. Another learned potential also ranked the lowest, with short anneals. DFT relaxed up to 4 of each count, and a lower one may exist.", "reaction": "NO(g) → NO*", "how_to_read": "A further copy's energy is the mean for those added since the row before. Structures have z from the clean slab's highest atom. Only the last listed copy vibrates, with everything else still, and it needn't be a typical one.", "clean_face_in_rev-vdW-DF2": {"sides_Å": [[12.89, 0.0], [-6.45, 11.17]], "repeats_of_its_smallest_cell": 3, "work_function_eV": 4.54, "highest_atoms_Å": "Ti 4.30 7.44 -1.13; Ti 4.30 0.00 -1.13; Ti -2.15 3.72 -1.13; Ti 2.15 3.72 -1.13; Ti -4.30 7.44 -1.14; Ti 8.60 0.00 -1.13; Ti 0.00 5.57 -0.20; Ti 6.45 9.29 -0.20; Ti 6.45 1.84 -0.20; Ti 4.82 4.66 -0.20; Ti -1.62 8.38 -0.20; Ti 11.27 0.94 -0.21; Ti 1.63 8.38 -0.20; Ti 1.63 0.94 -0.20; Ti 8.08 4.66 -0.20; Si 0.00 2.87 0.00; Si 6.45 6.60 0.00; Si 0.00 10.32 0.00; Si 2.49 6.01 0.00; Si -3.96 9.73 0.00; Si 8.94 2.28 0.00; Si 3.96 9.73 0.00; Si 3.96 2.28 0.00; Si -2.49 6.01 0.00"}, "layers": [{"copies": 1, "per_nm²": 0.7, "each_further_copy_eV": {"rev-vdW-DF2": -4.75, "r²SCAN+rVV10": -4.82, "optB88-vdW": -4.68, "RPBE": -3.68, "range": "1.14 eV, 25% of their mean size (0.14 eV without RPBE)", "signs": "agree"}, "in_rev-vdW-DF2": {"copies_by_their_bonds": {"N to 3 Ti; O to 2 Ti": 1}, "bonds_to_the_slab_Å": {"N–Ti": "1.87 to 2.11", "O–Ti": "2.12"}, "work_function_eV": 4.64, "moment_of_the_cell_μB": {"clean": 2.07, "with_it": 0.63}, "largest_move_of_a_slab_atom_Å": 0.36, "the_last_copy's_wavenumbers_cm-1": "229 240 301 358 423 1066", "structure_Å": "N 6.62 3.82 0.87; O 5.52 3.19 1.36"}}, {"copies": 2, "per_nm²": 1.4, "each_further_copy_eV": {"rev-vdW-DF2": -4.74, "r²SCAN+rVV10": -4.82, "optB88-vdW": -4.68, "RPBE": -3.71, "range": "1.11 eV, 25% of their mean size (0.14 eV without RPBE)", "signs": "agree"}, "mean_of_all_copies_eV": {"rev-vdW-DF2": -4.74, "r²SCAN+rVV10": -4.82, "optB88-vdW": -4.68, "RPBE": -3.69}, "in_rev-vdW-DF2": {"copies_by_their_bonds": {"N to 3 Ti; O to 2 Ti": 2}, "bonds_to_the_slab_Å": {"N–Ti": "1.85 to 2.12", "O–Ti": "2.12"}, "to_the_nearest_other_copy_Å": "6.24", "mean_bader_charge_e": -1.47, "work_function_eV": 4.73, "moment_of_the_cell_μB": {"clean": 2.07, "with_it": 1.41}, "largest_move_of_a_slab_atom_Å": 0.37, "the_last_copy's_wavenumbers_cm-1": "224 236 319 365 427 1079", "structure_Å": "N 6.64 3.83 0.88; O 5.54 3.20 1.38; N 6.60 11.25 0.92; O 5.49 10.62 1.40"}}, {"copies": 3, "per_nm²": 2.1, "each_further_copy_eV": {"rev-vdW-DF2": -4.4, "r²SCAN+rVV10": -4.42, "optB88-vdW": -4.33, "RPBE": -3.36, "range": "1.06 eV, 26% of their mean size (0.09 eV without RPBE)", "signs": "agree"}, "mean_of_all_copies_eV": {"rev-vdW-DF2": -4.63, "r²SCAN+rVV10": -4.68, "optB88-vdW": -4.56, "RPBE": -3.58}, "in_rev-vdW-DF2": {"copies_by_their_bonds": {"N to 3 Ti; O to 2 Ti": 3}, "bonds_to_the_slab_Å": {"N–Ti": "1.86 to 2.14", "O–Ti": "2.11 to 2.13"}, "to_the_nearest_other_copy_Å": "5.94", "mean_bader_charge_e": -1.45, "work_function_eV": 4.76, "moment_of_the_cell_μB": {"clean": 2.07, "with_it": 1.15}, "largest_move_of_a_slab_atom_Å": 0.32, "the_last_copy's_wavenumbers_cm-1": "223 241 300 367 425 1083", "structure_Å": "N 0.05 -0.22 0.92; O -0.01 1.04 1.41; N 0.17 7.60 0.91; O -0.90 6.91 1.41; N 6.23 3.79 0.92; O 7.36 3.21 1.41"}}, {"copies": 4, "per_nm²": 2.8, "each_further_copy_eV": {"rev-vdW-DF2": -2.59, "r²SCAN+rVV10": -2.68, "optB88-vdW": -2.65, "RPBE": -1.96, "range": "0.72 eV, 29% of their mean size (0.09 eV without RPBE)", "signs": "agree"}, "mean_of_all_copies_eV": {"rev-vdW-DF2": -4.12, "r²SCAN+rVV10": -4.18, "optB88-vdW": -4.09, "RPBE": -3.18}, "in_rev-vdW-DF2": {"copies_by_their_bonds": {"N to 1 Si and 2 Ti; O to 1 Ti": 2, "N to 3 Ti; O to 2 Ti": 2}, "bonds_to_the_slab_Å": {"N–Si": "1.83 to 1.84", "N–Ti": "1.86 to 2.12", "O–Ti": "1.90 to 2.14"}, "to_the_nearest_other_copy_Å": "2.72 to 5.43", "work_function_eV": 5.17, "moment_of_the_cell_μB": {"clean": 2.07, "with_it": 1.01}, "largest_move_of_a_slab_atom_Å": 0.34, "the_last_copy_is_bonded": "N to 3 Ti; O to 2 Ti", "the_last_copy's_wavenumbers_cm-1": "225 246 308 373 434 1071", "structure_Å": "N -5.09 10.35 1.09; O -4.90 11.50 1.83; N 6.64 3.79 0.92; O 5.52 3.20 1.42; N 5.08 10.35 1.09; O 4.90 11.49 1.84; N -0.20 7.50 0.90; O 0.92 6.87 1.37"}}, {"copies": 5, "per_nm²": 3.5, "each_further_copy_eV": {"rev-vdW-DF2": -2.65, "r²SCAN+rVV10": -2.67, "optB88-vdW": -2.68, "RPBE": -1.79, "range": "0.89 eV, 36% of their mean size (0.03 eV without RPBE)", "signs": "agree"}, "mean_of_all_copies_eV": {"rev-vdW-DF2": -3.83, "r²SCAN+rVV10": -3.88, "optB88-vdW": -3.8, "RPBE": -2.9}, "in_rev-vdW-DF2": {"copies_by_their_bonds": {"N to 1 Si and 2 Ti; O to 1 Ti": 3, "N to 3 Ti; O to 2 Ti": 2}, "bonds_to_the_slab_Å": {"N–Si": "1.76 to 1.85", "N–Ti": "1.86 to 2.14", "O–Ti": "1.88 to 2.21"}, "to_the_nearest_other_copy_Å": "2.74 to 2.99", "mean_bader_charge_e": -1.55, "work_function_eV": 5.41, "moment_of_the_cell_μB": {"clean": 2.07, "with_it": 1.18}, "largest_move_of_a_slab_atom_Å": 0.39, "the_last_copy_is_bonded": "N to 1 Si and 2 Ti; O to 1 Ti", "the_last_copy's_wavenumbers_cm-1": "186 312 367 450 522 962", "structure_Å": "N -0.02 7.21 0.91; O 0.11 8.51 1.35; N -1.42 -0.85 1.07; O -1.64 0.27 1.85; N 6.64 3.91 0.95; O 5.51 3.44 1.52; N 7.41 0.11 0.61; O 7.00 0.95 1.65; N -5.12 10.34 1.09; O -4.93 11.48 1.84"}}, {"copies": 6, "per_nm²": 4.2, "each_further_copy_eV": {"rev-vdW-DF2": -2.62, "r²SCAN+rVV10": -2.65, "optB88-vdW": -2.62, "RPBE": -1.7, "range": "0.95 eV, 40% of their mean size (0.03 eV without RPBE)", "signs": "agree"}, "mean_of_all_copies_eV": {"rev-vdW-DF2": -3.63, "r²SCAN+rVV10": -3.68, "optB88-vdW": -3.61, "RPBE": -2.7}, "in_rev-vdW-DF2": {"copies_by_their_bonds": {"N to 1 Si and 2 Ti; O to 1 Ti": 4, "N to 3 Ti; O to 2 Ti": 2}, "bonds_to_the_slab_Å": {"N–Si": "1.78 to 1.83", "N–Ti": "1.86 to 2.17", "O–Ti": "1.89 to 2.22"}, "to_the_nearest_other_copy_Å": "2.68 to 2.99", "work_function_eV": 5.61, "moment_of_the_cell_μB": {"clean": 2.07, "with_it": 1.06}, "largest_move_of_a_slab_atom_Å": 0.44, "the_last_copy_is_bonded": "N to 1 Si and 2 Ti; O to 1 Ti", "the_last_copy's_wavenumbers_cm-1": "192 311 376 454 520 970", "structure_Å": "N 3.43 8.32 0.57; O 2.57 8.24 1.65; N -0.12 7.07 0.98; O -0.26 8.29 1.52; N -1.24 -0.69 1.01; O -1.45 0.39 1.85; N 6.64 3.87 0.96; O 5.51 3.41 1.54; N 7.47 0.03 0.60; O 7.05 0.85 1.65; N -5.01 10.36 1.10; O -4.82 11.51 1.83"}}, {"copies": 8, "per_nm²": 5.6, "each_further_copy_eV": {"rev-vdW-DF2": -2.46, "r²SCAN+rVV10": -2.43, "optB88-vdW": -2.5, "RPBE": -1.56, "range": "0.94 eV, 42% of their mean size (0.07 eV without RPBE)", "signs": "agree"}, "mean_of_all_copies_eV": {"rev-vdW-DF2": -3.33, "r²SCAN+rVV10": -3.37, "optB88-vdW": -3.33, "RPBE": -2.42}, "in_rev-vdW-DF2": {"copies_by_their_bonds": {"N to 1 Si and 2 Ti; O to 1 Ti": 5, "N to 3 Ti; O to 2 Ti": 2, "N to 1 Si and 3 Ti; O to 1 Ti": 1}, "bonds_to_the_slab_Å": {"N–Si": "1.77 to 1.85", "N–Ti": "1.88 to 2.23", "O–Ti": "1.89 to 2.21"}, "to_the_nearest_other_copy_Å": "2.70 to 3.05", "mean_bader_charge_e": -1.59, "work_function_eV": 5.85, "moment_of_the_cell_μB": {"clean": 2.07, "with_it": 1.15}, "largest_move_of_a_slab_atom_Å": 0.55, "the_last_copy_is_bonded": "N to 1 Si and 3 Ti; O to 1 Ti", "the_last_copy's_wavenumbers_cm-1": "199 309 398 485 549 834", "structure_Å": "N -0.11 7.06 1.07; O -0.31 8.29 1.59; N 3.38 8.47 0.59; O 2.54 8.38 1.69; N -4.91 10.22 1.13; O -4.65 11.35 1.88; N 5.31 10.58 1.03; O 5.20 11.63 1.94; N 6.54 3.77 0.97; O 5.35 3.31 1.47; N 7.50 -0.02 0.59; O 7.07 0.79 1.64; N -3.72 6.51 0.59; O -4.25 5.73 1.62; N -1.05 3.37 0.59; O -0.77 4.26 1.67"}}, {"copies": 10, "per_nm²": 6.9, "each_further_copy_eV": {"rev-vdW-DF2": -2.26, "r²SCAN+rVV10": -2.28, "optB88-vdW": -2.34, "RPBE": -1.28, "range": "1.06 eV, 52% of their mean size (0.08 eV without RPBE)", "signs": "agree"}, "mean_of_all_copies_eV": {"rev-vdW-DF2": -3.12, "r²SCAN+rVV10": -3.15, "optB88-vdW": -3.13, "RPBE": -2.19}, "in_rev-vdW-DF2": {"copies_by_their_bonds": {"N to 1 Si and 2 Ti; O to 1 Ti": 4, "N to 1 Si and 3 Ti; O to 1 Ti": 3, "N to 3 Ti; O to 1 Ti": 1, "N to 3 Ti; O to 2 Ti": 1, "N to 1 Si and 2 Ti; O to 2 Ti": 1}, "bonds_to_the_slab_Å": {"N–Si": "1.71 to 1.94", "N–Ti": "1.87 to 2.56", "O–Ti": "1.87 to 2.13"}, "to_the_nearest_other_copy_Å": "2.51 to 3.02", "mean_bader_charge_e": -1.6, "work_function_eV": 6.1, "moment_of_the_cell_μB": {"clean": 2.07, "with_it": 1.14}, "largest_move_of_a_slab_atom_Å": 0.78, "the_last_copy_is_bonded": "N to 1 Si and 2 Ti; O to 2 Ti", "the_last_copy's_wavenumbers_cm-1": "307 348 392 446 682 939", "structure_Å": "N -0.21 7.06 1.32; O -1.19 7.64 2.10; N 2.82 9.03 0.27; O 2.28 8.73 1.53; N -4.97 10.08 1.21; O -4.66 11.00 2.15; N 5.29 10.52 1.06; O 5.21 11.56 1.99; N 6.77 3.86 1.08; O 5.70 3.32 1.69; N 7.42 0.09 0.57; O 7.34 0.90 1.67; N 9.34 6.62 0.54; O 8.82 5.87 1.60; N -1.05 3.29 0.67; O -0.85 4.15 1.83; N 3.76 6.40 0.63; O 4.25 5.70 1.72; N 3.76 1.28 0.65; O 4.98 0.62 0.83"}}, {"copies": 12, "per_nm²": 8.3, "mean_of_all_copies_eV": {"rev-vdW-DF2": -2.84, "r²SCAN+rVV10": -2.86, "optB88-vdW": -2.86, "RPBE": -1.94}, "in_rev-vdW-DF2": {"copies_by_their_bonds": {"N to 1 Si and 2 Ti; O to 1 Ti": 8, "N to 1 Si and 2 Ti; O to 2 Ti": 1, "N to 3 Ti; O to 2 Ti": 1, "N to 1 Si and 3 Ti; O to 1 Ti": 1, "N to 1 Ti": 1}, "bonds_to_the_slab_Å": {"N–Si": "1.76 to 1.97", "N–Ti": "1.86 to 2.20", "O–Ti": "1.87 to 2.13"}, "to_the_nearest_other_copy_Å": "2.56 to 2.82", "mean_bader_charge_e": -1.48, "work_function_eV": 5.89, "moment_of_the_cell_μB": {"clean": 2.07, "with_it": 1.03}, "largest_move_of_a_slab_atom_Å": 1.57, "the_last_copy_is_bonded": "N to 1 Ti", "the_last_copy's_wavenumbers_cm-1": "115 134 335 374 446 1701", "structure_Å": "N 8.30 1.07 0.54; O 7.53 1.13 1.66; N -1.18 6.82 1.24; O -1.86 7.87 1.76; N -4.76 9.56 1.44; O -4.48 10.25 2.63; N 3.59 1.16 0.82; O 4.87 0.57 0.94; N 6.53 3.69 1.03; O 5.45 3.17 1.63; N 9.23 6.04 0.41; O 8.76 5.32 1.49; N 0.36 3.52 0.36; O 0.46 3.69 1.77; N 1.58 6.69 1.33; O 1.78 7.97 1.86; N 4.11 6.42 0.52; O 4.40 5.72 1.63; N 5.02 10.31 1.16; O 5.29 9.51 2.20; N 10.62 2.67 0.52; O 10.88 1.81 1.58; N 6.67 7.39 1.82; O 6.83 6.72 2.75"}}, {"copies": 13, "per_nm²": 9.0, "mean_of_all_copies_eV": {"rev-vdW-DF2": -2.63, "r²SCAN+rVV10": -2.62, "optB88-vdW": -2.64, "RPBE": -1.74}, "in_rev-vdW-DF2": {"copies_by_their_bonds": {"N to 1 Si and 2 Ti; O to 1 Ti": 4, "N to 3 Ti; O to 2 Ti": 2, "N to 3 Ti; O to 1 Ti": 1, "N to 1 Si and 2 Ti; O to 2 Ti": 1, "no bond to the slab": 1, "N to 1 Si and 3 Ti; O to 1 Ti": 1, "N to 1 Si and 1 Ti": 1, "N to 2 Si and 2 Ti; O to 1 Ti": 1, "N to 1 Ti": 1}, "bonds_to_the_slab_Å": {"N–Si": "1.73 to 1.89", "N–Ti": "1.86 to 2.33", "O–Ti": "1.87 to 2.17"}, "to_the_nearest_other_copy_Å": "2.22 to 2.93", "mean_bader_charge_e": -1.33, "work_function_eV": 5.75, "moment_of_the_cell_μB": {"clean": 2.07, "with_it": 1.09}, "largest_move_of_a_slab_atom_Å": 1.69, "the_last_copy_is_bonded": "N to 1 Si and 2 Ti; O to 1 Ti", "the_last_copy's_wavenumbers_cm-1": "209 317 383 490 526 924", "structure_Å": "N 13.21 0.23 0.97; O 12.20 -0.49 1.60; N 0.06 7.59 1.04; O -1.08 7.07 1.53; N 6.42 3.75 1.05; O 6.39 2.51 1.72; N -3.80 6.30 0.62; O -4.32 5.53 1.65; N -3.66 9.04 0.57; O -4.98 8.58 0.90; N 3.77 6.19 0.56; O 4.25 5.60 1.69; N 3.67 8.72 0.61; O 2.75 8.55 1.64; N 6.11 6.69 2.24; O 5.80 7.66 2.75; N 3.04 3.35 0.68; O 2.40 3.34 1.94; N -1.17 9.83 1.55; O -1.38 10.21 2.67; N 3.11 0.63 0.36; O 3.13 0.62 1.79; N -0.16 4.60 1.58; O -0.30 4.12 2.65; N 10.21 2.83 0.61; O 10.67 2.11 1.72"}}], "denser_layers": "The search stopped once further copies bound over 3.5 eV more weakly than a lone one on PET-MAD. The last rows may lie past any real saturation.", "lower_structures": ["In rev-vdW-DF2, with 12 in the cell, a start in which one of the slab's atoms left its site ended 4.21 eV a cell lower, so that layer is at best metastable.", "In rev-vdW-DF2, with 13 in the cell, a start in which a copy broke up ended 13.32 eV a cell lower, so that layer is at best metastable."], "whether_the_methods_agree_on_further_copies": {"margin_eV": 0.05, "on_each_member's_sign": {"agree": 8, "disagree": 0}, "on_each_pair's_order": {"agree": 24, "disagree": 1, "too_close_to_tell": 3}}, "doubts": ["Some of these results are doubtful; see the notes after them."], "notes_on_the_results": {"doubts": ["The layer of 1 has no spin in r²SCAN+rVV10, which would make the slab a stronger magnet. Its energy includes rev-vdW-DF2's change with spin less the clean slab's, of -0.01 eV.", "The layer of 1 had the program's warning on its electronic state: unconfirmed state.", "The layer of 2 has no spin in r²SCAN+rVV10, which would make the slab a stronger magnet. Its energy includes rev-vdW-DF2's change with spin less the clean slab's, of -0.01 eV.", "The layer of 2 had the program's warning on its electronic state: unconfirmed state.", "The layer of 3 has no spin in r²SCAN+rVV10, which would make the slab a stronger magnet. Its energy includes rev-vdW-DF2's change with spin less the clean slab's, of -0.01 eV.", "The layer of 4 has no spin in r²SCAN+rVV10, which would make the slab a stronger magnet. Its energy includes rev-vdW-DF2's change with spin less the clean slab's, of -0.01 eV.", "The layer of 5 has no spin in r²SCAN+rVV10, which would make the slab a stronger magnet. Its energy includes rev-vdW-DF2's change with spin less the clean slab's, of -0.01 eV.", "The layer of 6 has no spin in r²SCAN+rVV10, which would make the slab a stronger magnet. Its energy includes rev-vdW-DF2's change with spin less the clean slab's, of -0.01 eV.", "The layer of 6 had the program's warning on its electronic state: unconfirmed state.", "The layer of 8 has no spin in r²SCAN+rVV10, which would make the slab a stronger magnet. Its energy includes rev-vdW-DF2's change with spin less the clean slab's, of -0.01 eV.", "The layer of 8 had the program's warning on its electronic state: unconfirmed state.", "The layer of 10 has no spin in r²SCAN+rVV10, which would make the slab a stronger magnet. Its energy includes rev-vdW-DF2's change with spin less the clean slab's, of 0.00 eV.", "The layer of 10 had the program's warning on its electronic state: changed order, unconfirmed state.", "The layer of 12 has no spin in r²SCAN+rVV10, which would make the slab a stronger magnet. Its energy includes rev-vdW-DF2's change with spin less the clean slab's, of 0.00 eV.", "The layer of 12 had the program's warning on its electronic state: unconfirmed state.", "The layer of 13 has no spin in r²SCAN+rVV10, which would make the slab a stronger magnet. Its energy includes rev-vdW-DF2's change with spin less the clean slab's, of -0.01 eV.", "The layer of 13 had the program's warning on its electronic state: unconfirmed state.", "With 12, 13 in the cell, atoms of the slab move by up to 1.7 Å, which the listed structures don't show. So those energies include a lifting of atoms or a rebuilding of the face, which wasn't searched for itself. They can lie several eV a cell above the lowest, so no further copy's energy is listed between such a row and the next."]}, "run_times": ["a search for a fragment's layers with the learned potential PET-MAD (118 atoms): 4,763 s on 16 vCPUs (Intel Xeon).", "anneals by molecular dynamics, and relaxations with a learned potential, and not DFT, 10 runs (92 to 116 atoms): 81 to 170 s each on one shared H100.", "relaxations with a learned potential, and not DFT, 10 runs (92 to 116 atoms): 1 to 4 s each on one shared H100.", "rev-vdW-DF2 relaxation of a slab in our DFT code, 40 runs (90 to 116 atoms): 277 to 2,154 s each on 16 vCPUs (AMD EPYC, Intel Xeon).", "rev-vdW-DF2 single point on a slab in our DFT code, with a search for lower electronic states, 18 runs (90 to 116 atoms): 59 to 2,133 s each on 16 vCPUs (AMD EPYC, Intel Xeon).", "r²SCAN+rVV10 single point on a slab in our DFT code, with a search for lower electronic states, 11 runs (90 to 116 atoms): 168 to 698 s each on 16 vCPUs (AMD EPYC, Intel Xeon).", "optB88-vdW single point on a slab in our DFT code, with a search for lower electronic states, 6 runs (90 to 100 atoms): 442 to 1,603 s each on 16 vCPUs (AMD EPYC, Intel Xeon).", "RPBE single point on a slab in our DFT code, with a search for lower electronic states, 6 runs (90 to 100 atoms): 460 to 4,096 s each on 16 vCPUs (AMD EPYC, Intel Xeon).", "rev-vdW-DF2 force constants of an adsorbate by finite differences in our DFT code, 10 runs (92 to 116 atoms): 509 to 1,705 s each on 16 vCPUs (AMD EPYC, Intel Xeon).", "rev-vdW-DF2 single point on a slab in our DFT code, with a search for lower electronic states, 5 runs (102 to 116 atoms): 862 to 3,478 s each on 32 vCPUs (AMD EPYC, Intel Xeon).", "optB88-vdW single point on a slab in our DFT code, with a search for lower electronic states, 5 runs (102 to 116 atoms): 328 to 1,461 s each on 32 vCPUs (AMD EPYC, Intel Xeon).", "RPBE single point on a slab in our DFT code, with a search for lower electronic states, 5 runs (102 to 116 atoms): 522 to 1,096 s each on 32 vCPUs (AMD EPYC, Intel Xeon)."]}